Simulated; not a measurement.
{"formula": "BaLa2O4", "space_group": "Pnma", "property": "refractive index and optical absorption", "method": {"name": "r²SCAN by independent particles, moved to HSE06's gap, without excitons, local fields, phonons or spin–orbit coupling", "program": "dft", "known_error": "In our tests on 54 crystals with direct gaps over 1.2 eV, it missed the refractive index measured below the gap by 3% on average, while Abbe numbers were about a quarter too high, and absorption near the edge was often only half the measured."}, "notes": ["r²SCAN misplaces the f levels of La, so the transitions from or to them are unreliable.", "The remaining notes are on the crystal's structure and ground state.", "The gap in r²SCAN is typically 20 to 30% too narrow, by our tests."], "caution": "The crystal's structure or ground state is in some doubt; see the notes after the results.", "structure": {"cell": {"a": 10.715, "b": 3.703, "c": 12.652}, "sites": [["Ba", "4c", 0.2508, 0.25, 0.1456], ["La", "4c", 0.0733, 0.25, 0.8851], ["La", "4c", 0.0844, 0.25, 0.3886], ["O", "4c", 0.0685, 0.25, 0.5777], ["O", "4c", 0.2853, 0.25, 0.8219], ["O", "4c", 0.3726, 0.25, 0.5163], ["O", "4c", 0.4913, 0.25, 0.2837]], "relaxed_in": "r²SCAN", "starting_structure": "a calculated one from the Materials Project"}, "values": {"refractive_index_at_long_wavelengths": 2.0, "electronic_permittivity": 3.99, "refractive_index_at_589_nm": 2.04, "refractive_index_at_589_nm_by_polarisation": {"along a": 2.02, "along b": 2.05, "along c": 2.04}, "birefringence_at_long_wavelengths": 0.028, "birefringence_at_589_nm": 0.031, "abbe_number": 35, "onset_of_direct_absorption_at_1_per_μm_eV": 5.01, "onset_above_band_gap_eV": 0.47, "onset_of_direct_absorption_at_10_per_μm_eV": 5.65, "direct_absorption_at_589_nm_per_μm": 0, "efficiency_of_an_ideal_solar_cell_0.5_μm_thick_by_direct_absorption_percent": 0.0}, "ground_state": {"method": "r²SCAN", "program": "dft", "energy_above_hull_meV_per_atom": 0, "magnetic_order": "none"}, "notes_on_the_results": {"notes": ["Every transition is moved up by 0.93 eV, which makes the least direct gap 4.62 eV, as in HSE06. The band gap in HSE06 is 4.54 eV, and without phonons nothing is absorbed between the two.", "The transition across r²SCAN's least direct gap, at Γ, is forbidden or nearly so: its Kane energy 2|p|²/m is under 0.01 eV. The first transition at that point whose mean Kane energy is 1 eV or more lies 1.54 eV higher.", "Direct absorption that is under 1 per μm, but can still matter in a thick piece, begins at the least direct gap of 4.62 eV.", "Some polarisation reaches 1 per μm at 4.92 eV, and at 5.09 eV all of them do, a spread of 0.17 eV. By axis, it is first reached at 5.09 eV along a, 4.92 eV along b and 5.04 eV along c.", "Up to 12 eV, the mean ε₂, smoothed, has peaks of 5.7 at 7.6 eV and 5.3 at 9.7 eV.", "The onsets share the error of HSE06's gap. In our tests on crystals other than halides to which it gave 4 to 6 eV, HSE06 missed 14 measured band gaps by 0.4 eV on average, nearly always too narrow, and 28 edges of absorption by as much, either way.", "The remaining notes are on the crystal's structure and ground state.", "Learned potentials relaxed some other structures of this formula and put them higher, and DFT didn't calculate them, so one may still be lower."]}, "run_times": {"this_property": ["HSE06 single point with band energies (28 atoms, 12 k-points, bands at 2 k-points): 2.5 min on 16 vCPUs (AMD EPYC).", "r²SCAN single point with independent-particle optics (28 atoms, 40 k-points, 216 empty bands): 20 min on 16 vCPUs (Intel Xeon).", "r²SCAN single point with independent-particle optics (28 atoms, 40 k-points, 1 k-point for the optics, 170 empty bands): 72 s on 4 vCPUs (Intel Xeon).", "Together these used 6.0 vCPU-hours."]}}